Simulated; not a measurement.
{"formula": "Pd2CuAu", "space_group": "R3m", "property": "electric field gradients and quadrupole couplings", "method": {"name": "r²SCAN", "program": "our DFT code", "known_error": "These runs use's own PAW data, which differ from the ground state's."}, "notes": ["The gradients are for atoms at rest. Vzz is the tensor's principal value of largest size. A coupling is the size of eQVzz/h, for the isotope's tabulated quadrupole moment Q (Stone, IAEA, INDC(NDS)-0833, 2021). A site's number counts its element's sites in the structure's order.", "Spin–orbit coupling is left out, which can move the gradients at and beside Au. In our tests it moved some heavy elements' by next to nothing, and Bi's in Bi₂Se₃ by over half."], "caution": "Some of these results are doubtful; see the notes after them.", "values": {"sites": {"Pd1": {"Vzz_1e21_V_per_m2": -1.57, "asymmetry": 0.0, "isotope": "105Pd", "quadrupole_coupling_size_MHz": 25.0, "highest_NQR_line_MHz": 7.49}, "Pd2": {"Vzz_1e21_V_per_m2": -1.13, "asymmetry": 0.0, "isotope": "105Pd", "quadrupole_coupling_size_MHz": 18.1, "highest_NQR_line_MHz": 5.42}, "Cu": {"Vzz_1e21_V_per_m2": -1.88, "asymmetry": 0.0, "isotope": "63Cu", "quadrupole_coupling_size_MHz": 10.0, "highest_NQR_line_MHz": 5.0}, "Au": {"Vzz_1e21_V_per_m2": 3.2, "asymmetry": 0.0, "Vzz_axis": "along c", "isotope": "197Au", "quadrupole_coupling_size_MHz": 42.3, "highest_NQR_line_MHz": 21.2}}}, "structure": {"cell": {"a": 2.78, "c": 26.653}, "sites": [["Pd", "3a", 0, 0, 0], ["Pd", "3a", 0, 0, 0.1797], ["Cu", "3a", 0, 0, 0.5897], ["Au", "3a", 0, 0, 0.7568]], "relaxed_in": "r²SCAN", "starting_structure": "a calculated one from the Alexandria database"}, "ground_state": {"method": "r²SCAN", "program": "our DFT code", "energy_above_hull_meV_per_atom": 56, "magnetic_order": "none"}, "notes_on_the_results": {"notes": ["By Löwdin's projections in our DFT code, Au's d orbitals hold 9.75 electrons, and dxy + dx²−y² − (dxz + dyz)/2 − dz² is −0.02, with z along the axis of Vzz. These counts move charge from anions to cations, so they compare only between sites with like neighbours, and to about 0.03 electron. A positive imbalance makes Vzz more positive, but uneven p orbitals, which aren't counted, often outweigh it.", "The gradient at Pd1 and Pd2 is what is left of large parts that cancel. In our repeats of gradients over 0.3 × 10²¹ V/m² that passed our other checks, our DFT code's and VASP's sizes differed by over a quarter at 3 of 36 sites of Pd.", "The gradient at Au is less sure than the known error says. Those of linear gold(I) were 11 to 38% too small, and those of square-planar gold(III) up to 1.9 mm/s off, most of all where the measured one is near zero.", "At Pd1, Pd2 and Cu, a coarser mesh of k-points may change the gradient by up to a quarter, or by 0.04 × 10²¹ V/m² where it is small.", "The remaining notes are on the crystal's structure and ground state.", "Another structure of this formula, one from Alexandria in space group P4/mmm, lies 44 meV per atom below the crystal."]}, "run_times": {"this_property": ["Our DFT code, r²SCAN single point with electric field gradients (4 atoms, 21,296 k-points): 2.2 min on 4 vCPUs (Intel Xeon).", "Our DFT code, r²SCAN single point with electric field gradients on a coarser k-mesh as a check (4 atoms, 8,192 k-points): 79 s on 4 vCPUs (Intel Xeon).", "Our DFT code, r²SCAN single point (4 atoms, 3,456 k-points): 26 s on 4 vCPUs (AMD EPYC).", "Together these used 16 vCPU-minutes."]}}